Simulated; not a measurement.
{"formula": "Sb3AsS6", "space_group": "Pmc2_1", "property": "Bader charges", "method": {"name": "r²SCAN+rVV10, with Bader's analysis of the density", "program": "our DFT code", "known_error": "In our tests on over 100 crystals, our DFT code's and VASP's mean charges of an element differed by 0.01 e in the median, and by about 0.3 e at most, in perchlorates, where our DFT code's match a calculation with all the electrons."}, "notes": ["Sites are numbered by element in the order of the structure's list, and are given only where an element's atoms differ by 0.05 e or more.", "A Bader charge is not an oxidation state: in a salt it's usually smaller, and in an alloy it also counts how the atoms share the space.", "Our own script averages the atoms' charges, and gives any maximum of the density on a bond between two like atoms of a non-metal or metalloid to those atoms.", "The values leave out spin–orbit coupling.", "The remaining notes are on the crystal's structure and ground state.", "Without spin–orbit coupling, a narrow gap in r²SCAN+rVV10 of a compound of Sb, Te, Hg or Tl can be too wide as well as too narrow."], "values": {"mean_charges_e": {"Sb": 1.28, "As": 0.91, "S": -0.79}, "charges_of_unlike_sites_e": {"S1": -0.83, "S2": -0.67, "S3": -0.83, "S4": -0.87, "S5": -0.84, "S6": -0.71}, "mean_basin_volumes_Å3": {"Sb": 21.5, "As": 18.7, "S": 26.1}}, "structure": {"cell": {"a": 3.766, "b": 11.061, "c": 11.528}, "sites": [["Sb", "2a", 0, 0.0827, 0], ["Sb", "2a", 0, 0.2861, 0.3198], ["Sb", "2b", 0.5, 0.2232, 0.6129], ["As", "2b", 0.5, 0.4296, 0.9162], ["S", "2a", 0, 0.0628, 0.6706], ["S", "2a", 0, 0.3148, 0.8452], ["S", "2a", 0, 0.3834, 0.512], ["S", "2b", 0.5, 0.1324, 0.4167], ["S", "2b", 0.5, 0.1965, 0.0947], ["S", "2b", 0.5, 0.4495, 0.257]], "relaxed_in": "r²SCAN+rVV10", "starting_structure": "a calculated one from the Materials Project"}, "ground_state": {"method": "r²SCAN+rVV10", "program": "our DFT code", "energy_above_hull_meV_per_atom": 20, "magnetic_order": "none"}, "run_times": {"this_property": ["Our DFT code, r²SCAN+rVV10 single point with Bader charges (20 atoms, 90 k-points): 13 s on 16 vCPUs (AMD EPYC)."]}}